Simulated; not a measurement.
{"formula": "LuPtBi", "space_group": "F-43m", "property": "relaxed structure and ground state", "method": {"name": "LAK", "program": "VASP 6.6.1", "in_general": "The crystal is relaxed with density functional theory in VASP, a plane-wave PAW code, using LAK, a meta-GGA functional, with spin. DFT starts from a learned potential's guess (PET-MAD or PET-OMat) where that lies near the starting structure, and from the starting structure too where the guess goes far. A few collinear magnetic orders are tried wherever a moment survives, and the relaxation keeps the starting symmetry unless such an order lowers it. All this is at 0 K, for perfectly ordered crystals, without zero-point energy, spin–orbit coupling, a Hubbard U or long-range dispersion forces. VASP gives the energies, forces and stresses, and our own optimiser moves the atoms and the cell, with the stress corrected for the finite cutoff."}, "structure": {"cell": {"a": 6.734}, "sites": [["Lu", "4a", 0, 0, 0], ["Pt", "4c", 0.25, 0.25, 0.25], ["Bi", "4b", 0.5, 0.5, 0.5]], "relaxed_in": "LAK", "starting_structure": "a calculated one from the Materials Project", "before_relaxation": {"space_group": "F-43m", "cell": {"a": 6.612}, "sites": [["Lu", "4a", 0, 0, 0], ["Pt", "4c", 0.25, 0.25, 0.25], ["Bi", "4b", 0.5, 0.5, 0.5]]}}, "values": {"volume_Å3_per_atom": 25.44, "density_g_per_cm3": 12.6, "formation_energy_eV_per_atom": -0.968, "band_gap_eV": 0.0, "magnetic_order": "none"}, "notes_on_the_results": {"notes": ["Relaxed LuPtBi: space group F-43m, 3 atoms in the primitive cell, 25.44 Å³ per atom, 12.60 g/cm³", "Neighbours: Lu has 4 Pt at 2.92 Å and 6 Bi at 3.37 Å. Pt has 4 Lu at 2.92 Å and 4 Bi at 2.92 Å. Bi has 4 Pt at 2.92 Å and 6 Lu at 3.37 Å.", "Formation energy: −0.968 eV per atom, from hcp Lu (space group P6_3/mmc, ferromagnetic in LAK, unlike the real metal), fcc Pt (space group Fm-3m, ferromagnetic in LAK, unlike the real metal) and rhombohedral Bi (space group R-3m).", "Magnetism: no moments. No lower state came from starting with parallel spins.", "Band gap (LAK): none, as the valence and conduction bands overlap, by at least 0.13 eV. The density of states at the Fermi level, averaged over about 0.1 eV, is 0.04 per eV per atom."]}, "run_times": {"this_calculation": ["VASP, LAK single point, 3 runs (3 atoms, light settings): from 44 s (4×4×4 k-mesh, spin-polarised) to 74 s (7×7×7 k-mesh, spin-polarised) on 4 vCPUs (Intel Xeon), summing to 2.7 min.", "The learned potential PET-OMat, finite-difference Hessian to precondition DFT's relaxation, 2 runs (3 atoms): 8 to 10 s each on 4 vCPUs (AMD EPYC).", "VASP, LAK relaxation (3 atoms, 7×7×7 k-mesh, 4 steps): 5.0 min on 4 vCPUs (Intel Xeon).", "VASP, LAK relaxation (3 atoms, 11×11×11 k-mesh, 3 steps): 5.5 min on 16 vCPUs (AMD EPYC).", "VASP, LAK single point with band energies (3 atoms, 8×8×8 k-mesh, bands at 258 k-points): 9.2 min on 4 vCPUs (Intel Xeon).", "Together these used 2.6 vCPU-hours."]}}